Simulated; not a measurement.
{"step": "AlCl3* + CuCl* → AlCl4* + Cu*", "face": "η₂-CuAl(001)", "about": "Part of a network of reactions for the thermal atomic layer deposition of CuAl on itself. The slab was cut from the crystal at rev-vdW-DF2's lattice (a = 12.064, b = 4.085, c = 6.914 Å), and is 11.3 Å thick, with its lowest 70% of atoms held and Al and Cu outermost. That cell is monoclinic, with β = 124.9°. In rev-vdW-DF2 it had the lowest surface energy of 43 endings of 6 low-index faces that aren't polar, each in its smallest cell, at chemical potentials midway between those of the film's equilibria with its two neighbouring solids. In rev-vdW-DF2's tests of this slab with Cl, CO and an adatom, a finer k-mesh than the energies' moved an energy of adsorption by up to 0.02 eV (1.6%), a wider cell (where the site was the same) by 0.01 eV (1.1%), and more held layers by 0.05 eV (3.6%), where the percentages are of those energies' mean size. The film is taken to be this form of the crystal, though it may grow in another, or be amorphous.", "method": "Plane-wave PAW DFT in our DFT code. rev-vdW-DF2 made the structures and vibrations, from starts that learned potentials proposed, and r²SCAN+rVV10, optB88-vdW and RPBE are single points on those structures. optB88-vdW is close kin to rev-vdW-DF2, so their agreement shows little, and RPBE has no dispersion, so it binds large fragments too weakly. A star marks what is adsorbed. Each fragment is alone in its cell on a clean face, where a film that grows is crowded and rough. Energies are electronic, with no zero-point energy unless they say so. The slab is Al60Cu55, with its lowest 80 atoms held, in a cell of 1.23 nm² by 27.5 Å, with a dipole correction. Its k-mesh is 2×2 shifted for structures and 3×3 shifted for energies, which are extrapolated from a Gaussian smearing of 0.2 eV. Each energy had a search for lower electronic states. rev-vdW-DF2's also tested for a magnet, and the other methods have spin only where it found one. Wavenumbers are with the slab held still, so by the reduced mass the stretch of a bond to one of its atoms is too low, by up to about half where that atom is much the lighter. Reactants and products are each at their lowest found, and apart, from runs that aren't among those timed here. For a metal complex that any cycle doses, a whole silane, H2, O2, O3 and N2O, that is only among the forms in which it lands from the gas. Atoms count as bonded within 1.22 times the sum of their covalent radii plus 0.1 Å, and hollows of different stacking aren't told apart.", "search": "The learned potential PET-MAD began 18 scans and 40 guesses with the bonds half made, and refined the lowest, which it also tried at 24 other places. Another learned potential climbed from 32 copies of the lowest tops. DFT tried 1 of the lowest paths, and a lower one may exist. Moves between sites and conformers are taken to be faster than the step. One calculator jumped between all these structures, which is the likely cause of any warning on its trajectory's energy.", "known_errors": ["Against 15 barriers of small molecules on Ru, Rh, Ir and NiAl, derived from measurements (three are those of functionals that match molecular beams, one of them RPBE), the mean absolute error was 0.41 eV (46% of the mean size) in rev-vdW-DF2, 0.50 (55%) in r²SCAN+rVV10, 0.35 (39%) in optB88-vdW and 0.16 (18%) in RPBE. On average rev-vdW-DF2 put the 7 from the gas 0.56 eV (77%) too low, the 5 splittings on the surface 0.29 eV (31%) too low and the 3 recombinations 0.28 eV (22%) too high. In rev-vdW-DF2, 29 differences between them of over 0.2 eV (0.87 on average) were 58% off, and 86% had the right sign. So rev-vdW-DF2 missed our pass mark (0.2 eV and 25%, with differences under 50% off and 85% right in sign). RPBE met it. Trends between faces are barely tested. No measured case had a halogen, a precursor or a large ligand, or was on Mo or a silicide.", "In all 26 whole reactions that were checked against tabulated enthalpies (of metal halides, carbonyls and RuO₄), all four methods put the way from the gaseous precursor to the film too far uphill, by a mean 1.6 to 1.9 eV a molecule (47% to 57% of the mean size). Their spread doesn't show this error, and how it's shared among the steps is unknown.", "A random 162 steps were searched again on PET-MAD alone, about three times as hard and from another seed. In rev-vdW-DF2 its top was over 0.1 eV lower (about 14% of a typical barrier) in 24, and that much higher in 11. Only 10 of the lower ones were converged saddles that lead to the products, and those were at most 0.5 eV lower.", "As a test of the program alone, VASP made r²SCAN+rVV10 single points on the same structures for 1099 steps of smaller fragments without spin. Its barriers differed from our DFT code's by a mean 0.004 eV (0.6% of their mean size), and by at most 0.03."], "outcome": "On the lowest proposed path DFT couldn't converge this step's saddle, so the barrier is only an estimate, which may be too high or too low. The top is no stationary point: DFT relaxed it with its reacting coordinates held where PET-MAD's path was highest, and with springs on any other bond within the adsorbate that was about to part. ", "reaction_energy_eV": {"rev-vdW-DF2": 0.51, "r²SCAN+rVV10": 0.75, "optB88-vdW": 0.47, "RPBE": 0.76, "range": "0.29 eV, 47% of their mean size (0.28 eV without RPBE)", "signs": "agree"}, "in_rev-vdW-DF2": {"apart": {"AlCl3*": "Al to 2 Al and 1 Cu; Cl to 1 Al (×2)", "CuCl*": "Cu to 3 Al and 2 Cu; Cl to 1 Al", "AlCl4*": "Al to 4 Al and 1 Cu; Cl to 1 Al (×4)", "Cu*": "Cu to 3 Al and 2 Cu"}, "at_the_top": {"bonds_to_the_slab_Å": {"Al1–Cu(s)": [2.34], "Al1–Al(s)": [3.1, 3.13, 3.17], "Cl2–Al(s)": [2.25], "Cl3–Al(s)": [2.45], "Cl4–Al(s)": [2.29], "Cu5–Cu(s)": [2.42, 2.56], "Cu5–Al(s)": [2.48, 2.48, 2.58]}, "own_bonds_Å": {"Al1–Cl2": 2.66, "Al1–Cl3": 2.33, "Al1–Cl4": 2.52, "Al1–Cl6": 2.18}, "bader_charge_e": -1.78, "bader_charges_e": {"Al1": 2.11, "Cl2": -0.84, "Cl3": -0.84, "Cl4": -0.85, "Cu5": -0.57, "Cl6": -0.79}, "work_function_eV": {"clean": 4.09, "with_it": 4.84}, "d_band_centre_of_the_bonded_atoms_when_clean_eV": -3.54, "largest_move_of_a_slab_atom_Å": 0.3, "wavenumbers_cm-1": "35i 45 62 64 75 101 110 121 135 139 152 156 162 213 255 266 332 452", "structure_Å": "Al1 0.00 0.00 2.09; Cl2 -0.48 2.60 2.38; Cl3 2.20 0.59 2.61; Cl4 0.63 -2.43 2.34; Cu5 -3.64 -2.06 1.07; Cl6 -1.82 -0.38 3.23; Al(s) 1.00 -2.20 0.09; Cu(s) 0.01 0.08 -0.24; Al(s) -0.96 2.34 0.19; Al(s) 2.43 0.28 0.19; Cu(s) -3.72 -2.22 -1.34; Al(s) -2.41 -0.10 -0.06; Cu(s) -4.82 -4.07 -0.01; Al(s) -2.27 -3.88 0.10; Al(s) -5.91 -1.77 0.11"}}, "notes": ["Past the top further bonds part, to give AlCl3* + Cu* + Cl*, so the path doesn't end at the equation's products, and any backward rate follows only from detailed balance."], "run_times": ["a search for a fragment's poses with the learned potential PET-MAD (119 atoms): 995 s on 16 vCPUs (Intel Xeon).", "a search for a step's saddles with the learned potential PET-MAD (121 atoms): 2,194 s on 16 vCPUs (AMD EPYC).", "rev-vdW-DF2 search for a saddle and its ends in our DFT code, with the learned potential PET-MAD choosing the steps (121 atoms): 6,251 s on 16 vCPUs (Intel Xeon).", "rev-vdW-DF2 relaxation of a slab in our DFT code (115 atoms): 109 s on 16 vCPUs (Intel Xeon).", "rev-vdW-DF2 single point on a slab in our DFT code, with a search for lower electronic states, 3 runs (115 to 121 atoms): 61 to 773 s each on 16 vCPUs (Intel Xeon).", "r²SCAN+rVV10 single point on a slab in our DFT code, with a search for lower electronic states, 2 runs (115 to 121 atoms): 171 to 223 s each on 16 vCPUs (AMD EPYC).", "optB88-vdW single point on a slab in our DFT code, with a search for lower electronic states, 2 runs (115 to 121 atoms): 58 to 266 s each on 16 vCPUs (AMD EPYC, Intel Xeon).", "RPBE single point on a slab in our DFT code, with a search for lower electronic states, 2 runs (115 to 121 atoms): 43 to 120 s each on 16 vCPUs (AMD EPYC, Intel Xeon).", "searches for saddles and their ends with a learned potential, and not DFT (121 atoms): 22 s on one shared H100.", "rev-vdW-DF2 force constants of an adsorbate by finite differences in our DFT code (121 atoms): 1,714 s on 16 vCPUs (Intel Xeon)."]}